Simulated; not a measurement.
{"formula": "Ba2ZnTeO6", "space_group": "Fm-3m", "property": "band gap's change with temperature", "method": {"name": "the non-adiabatic theory of Allen, Heine and Cardona, with r²SCAN's electrons and harmonic phonons from displaced atoms in a supercell, and a learned potential's thermal expansion", "program": "VASP 6.6.1, with our DFT code for the Born charges, the electronic permittivity and the expansion's effect on the gap; UPET 0.3.1 for the learned potentials; phonopy 4.13.0 to test the phonons; and our own scripts for the force constants, the longest polar waves, Fröhlich's estimate and the expansion", "known_error": "In our tests on tetrahedral group IV, III–V and II–VI semiconductors, 12 slopes near 300 K were typically 12% off measurement, mostly too gentle, and 15 zero-point shifts 40% off (most against the values in Miglio et al., arXiv:2011.12765), mostly too large in size, but other crystals may err far more: in LiH the method missed nearly all of the gap's measured fall from 0 to 300 K."}, "notes": ["Each shift, and each change of the cell, is from the static crystal, whose atoms are at rest. A band edge's shift is positive upward in energy. The edges' wave vectors are the ground state's, and a real or warm crystal may order its valleys otherwise. Excitons, spin–orbit coupling and the phonons' anharmonicity are left out.", "The thermal expansion is by the quasi-harmonic approximation to first order, in the learned potential PET-OMAD, on a structure that the potential relaxed and DFT didn't. Its strains are put on the cell that is given, and DFT gives their effect on the gap.", "Such potentials' expansions are typically 10 to 20% off measurement, and sometimes far more.", "The phonons were calculated in one supercell, of 80 atoms and with one wave vector for its electrons, and interpolated to a mesh of 14×14×14, with a correction for longer polar waves.", "A broadening of the levels by 20 meV leaves the polar phonons' part of the slope unsure by about 20%, and usually too steep.", "With Te, spin–orbit coupling can change an edge and its shift.", "Fröhlich's binding, αħω, is what the field of the polar phonons alone would give a carrier at its band edge, and is only for comparison. Its mass is the square of the mean of √m over directions and over the edge's bands, a polar phonon's energy from the edge.", "The gap at 300 K is the ground state's gap without spin–orbit coupling plus the shift, so it has that gap's error.", "The remaining notes are on the crystal's structure and ground state.", "The gap of an oxide of Zn, Cd, In or tetravalent Sn in r²SCAN is often half the real one."], "structure": {"cell": {"a": 8.148}, "sites": [["Ba", "8c", 0.25, 0.25, 0.25], ["Zn", "4a", 0, 0, 0], ["Te", "4b", 0.5, 0.5, 0.5], ["O", "24e", 0.2617, 0, 0]], "relaxed_in": "r²SCAN", "starting_structure": "a calculated one from the Materials Project"}, "values": {"slope_at_300_K_meV_per_K": -0.7, "zero_point_shift_meV": -376, "shift_at_300_K_meV": -498, "change_from_0_to_300_K_meV": -122, "band_gap_at_300_K_in_r²SCAN_eV": 1.06, "by_vibrations_at_a_fixed_lattice": {"slope_at_300_K_meV_per_K": -0.36, "zero_point_shift_meV": -309, "shift_at_300_K_meV": -359}, "by_thermal_expansion": {"slope_at_300_K_meV_per_K": -0.35, "zero_point_shift_meV": -67, "shift_at_300_K_meV": -139}, "valence_edge_at_a_fixed_lattice": {"at": "Γ", "slope_at_300_K_meV_per_K": 0.4, "zero_point_shift_meV": 229, "shift_at_300_K_meV": 294}, "conduction_edge_at_a_fixed_lattice": {"at": "Γ", "slope_at_300_K_meV_per_K": 0.04, "zero_point_shift_meV": -80, "shift_at_300_K_meV": -65}, "frohlich_coupling": {"hole": 4.2, "electron": 1.4}, "frohlich_binding_meV": {"hole": 228, "electron": 77}, "frohlich_mass_m_e": {"hole": 2.1, "electron": 0.24}, "mean_electronic_permittivity": 4.3, "mean_static_permittivity": 18.2, "mean_polar_phonon_meV": 55, "mean_phonon_meV": 37, "rms_displacement_along_one_axis_pm": {"O": {"0 K": 5.9, "300 K": 8.7}, "Zn": {"0 K": 4.3, "300 K": 8.2}, "Te": {"0 K": 2.7, "300 K": 5.4}, "Ba": {"0 K": 3.4, "300 K": 7.3}}, "volume_change_in_a_learned_potential_percent": {"0 K": 0.82, "300 K": 1.72}}, "measured": ["Measured on Ba2ZnTeO6 (12-layer polytype, R-3m): band gap 3.52 eV (powder, UV-visible absorption)."], "ground_state": {"method": "r²SCAN", "program": "our DFT code", "energy_above_hull_meV_per_atom": 0, "band_gap_eV": 1.56, "band_gap_with_spin_orbit_eV": 1.56, "magnetic_order": "none"}, "notes_on_the_results": {"notes": ["A second learned potential, PET-MAD, gives its own expansion, likewise of a structure that it relaxed, which moves the gap by −68 meV at 0 K and −133 meV at 300 K, with a slope of −0.325 meV/K.", "Halving that mesh moves the shifts at 0 and 300 K by 37 and 31 meV, and the slope by 0.03 meV/K.", "In VASP's runs for the vibrations, the gap between the wave vectors of the ground state's edges is 1.54 eV before any shift."]}, "run_times": {"this_property": ["Our DFT code, r²SCAN single point, 8 runs (10 atoms): from 6 s (5×5×5 k-mesh) to 8 s (7×7×7 k-mesh) on 4 vCPUs (Intel Xeon), summing to 58 s.", "Our DFT code, r²SCAN DFPT permittivity and Born charges with their ground state (10 atoms, 5×5×5 k-mesh, further k-points of its own for the field's response): 29 s on 4 vCPUs (Intel Xeon 6975P-C).", "The learned potential PET-OMAD, relaxation, and quasi-harmonic phonons in supercells (10-atom unit cell): 48 s on 4 vCPUs (AMD EPYC).", "Our DFT code, r²SCAN single point with band energies, 7 runs (10 atoms, 4×4×4 k-mesh, bands at 22 k-points): 6 to 7 s each on 4 vCPUs (Intel Xeon), summing to 48 s.", "The learned potential PET-MAD, relaxation, and quasi-harmonic phonons in supercells (10-atom unit cell): 76 s on 4 vCPUs (AMD EPYC)."]}}